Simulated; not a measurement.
{"material": "Pt₃Sn on 6H-SiC(0001)", "family": "contacts to silicon carbide", "design": {"semiconductor": "6H-SiC", "face": "(0001)", "contact": "Pt3Sn"}, "name": "Pt₃Sn on 6H-SiC(0001)", "semiconductor": "6H-SiC", "semiconductor_face": "(0001)", "contact": "Pt3Sn", "contact_structure": "relaxed from COD 1523555", "contact_space_group": "Pm-3m", "spin": "none, so any magnetic order is left out", "terminating_element": null, "segregated_element": null, "method": "Periodic cells of alternating semiconductor and contact, each with two interfaces and its own orientation of the contact, which takes the strain. The learned potential PET-MAD chose each cell's endings and arrangement. Our DFT code then relaxed all but the semiconductor's middle in r²SCAN (PAW, 480 eV). A barrier joins r²SCAN's Fermi level to the bulk's HSE06 band edges through the electrostatic potential in that middle, with spin–orbit coupling in the valence edge. It is the named face's, and the interface energy is the mean of that face's and the opposite one's. The interface energy is against the bulk semiconductor and the strained contact, whose strain energy is the learned potential's, at the chemical potentials given, which are in the middle of any range that is left free, and against the pure element for any added atoms. That with no reservoir has each cell at the potentials that favour it least, of those that the two crystals allow. A relaxation has settled once its forces are under 0.12 eV/Å and the next step promises under 0.03 eV, or once they are under 0.35 eV/Å and two steps have gained under 0.03 eV.", "check_against_measurements": {"summary": "This method failed its comparison with measurements on such contacts. Against 8 published barriers of cleanly laid or reacted contacts on bare 6H-SiC, it was 0.39 eV off (root mean square), and 0.18 eV too high on average. Seven more, on oxygen-covered 3C-SiC, were 0.71 eV too low. Over all 15, the difference between two contacts was 0.51 eV off, which is worse than the 0.41 eV of predicting none, and had the right sign in only 12 of 23 pairs that differ by 0.2 eV or more. Most compounds, and interface energies, are unchecked. The calculated gaps are 0.11 to 0.14 eV under the measured ones in Hara's thesis (Kyoto University). So these values are this method's, and aren't known to be a real contact's.", "properties": {}}, "notes": ["on this polar face the barrier is rough, as the potential's slope in the semiconductor's middle is followed in a straight line to the face", "every interface is clean and at 0 K; the search lets the outer 3 to 4 Å of each crystal mix, which for a reactive metal can take up most or all of the contact, as that may be only 11 Å thick", "the search is short and can miss the lowest arrangement, and the barriers have no image lowering or band bending", "the k-mesh is shifted to leave out the zone's centre, so states at a band's very edge aren't sampled; a negative barrier means that the Fermi level lies in the band, and its size is rough", "VASP supplied the band edges' small steps from the k-mesh to the true extrema, and the spin–orbit shift", "the search could add or remove outer atoms, so the element that meets the contact needn't be the one that usually ends this face"], "caution": "Some of these results are doubtful; see the notes after them.", "electron_barrier_eV": 1.52, "hole_barrier_eV": 1.39, "hse06_band_gap_eV": 2.91, "interface_energy_J_per_m2": -0.14, "interface_energy_with_no_reservoir_J_per_m2": 0.66, "values_are": "means over the cells", "cells_without_a_result": 0, "barrier_standard_error_eV": 0.16, "barrier_standard_error_is": "from the 0.27 eV by which such a contact's cells usually scatter", "chemical_potentials_against_the_elements_eV": {"Si": -0.36, "C": -0.36, "Pt": -0.28, "Sn": -0.85}, "cells": [{"contact_face": "(111)", "contact_strains_percent": [-6.4, -6.4], "area_angstrom2": 24.6, "formula": "C24Pt17Si30Sn4", "electron_barrier_eV": 1.6, "hole_barrier_eV": 1.31, "interface_energy_J_per_m2": -1.08, "rough_electron_barrier_at_the_opposite_face_eV": 0.74, "k_mesh": [6, 6, 1], "largest_force_eV_per_angstrom": 0.093, "relaxation_settled": true, "thickest_mixed_layer_angstrom": 3.6, "contact_atoms": 21, "contact_atoms_over_3.6_angstrom_from_the_semiconductors": 5, "structure_from_the_learned_potential": {"lattice_angstrom": [[0.0, 5.329, 0.0], [-4.615, -2.664, 0.0], [1.923, 4.057, 38.295]], "species": ["Pt", "Sn", "Pt", "Pt", "Si", "Pt", "Pt", "Pt", "Si", "Si", "Si", "C", "C", "C", "Si", "Si", "Si", "C", "C", "C", "Si", "Si", "Si", "C", "C", "C", "Si", "Si", "Si", "C", "C", "C", "Si", "Si", "Si", "C", "C", "C", "Si", "Si", "Si", "C", "C", "C", "Si", "Si", "Si", "C", "C", "C", "Si", "Si", "Si", "C", "C", "C", "Si", "Si", "Si", "Pt", "Pt", "Pt", "Si", "Sn", "Pt", "Pt", "Si", "Pt", "Pt", "Pt", "Sn", "Pt", "Pt", "Pt", "Sn"], "cartesian_positions_angstrom": [[-3.471, 2.459, -14.978], [-0.854, 3.389, -15.042], [-2.766, -0.25, -14.252], [-0.493, 1.277, -13.342], [-2.757, 1.691, -12.875], [-1.481, 3.039, -11.254], [-4.266, 2.462, -11.124], [-3.384, -0.233, -11.341], [-1.561, -0.538, -9.732], [-0.296, 1.609, -9.735], [-2.741, 1.562, -9.702], [-1.545, -0.884, -7.873], [-0.001, 1.779, -7.879], [-3.069, 1.768, -7.858], [-4.611, 2.661, -7.241], [-3.081, -0.006, -7.226], [-1.536, 2.671, -7.232], [-3.082, -0.003, -5.344], [0.0, -0.001, -5.352], [-1.539, 2.668, -5.347], [-0.002, 1.775, -4.712], [-1.539, 4.442, -4.712], [-3.078, 1.776, -4.714], [0.0, 1.776, -2.831], [-1.538, 4.441, -2.831], [-3.077, 1.776, -2.831], [-1.538, 0.888, -2.204], [-3.077, -1.776, -2.204], [0.0, 3.553, -2.204], [-1.538, 0.888, -0.317], [-3.077, -1.776, -0.317], [0.0, 3.553, -0.317], [-3.077, 0.0, 0.314], [0.0, 0.0, 0.314], [-1.538, 2.664, 0.314], [-3.077, 0.0, 2.206], [0.0, 0.0, 2.206], [-1.538, 2.664, 2.206], [-1.538, 0.888, 2.831], [-3.077, -1.776, 2.831], [0.0, 3.553, 2.831], [-1.537, 0.89, 4.719], [-3.076, -1.778, 4.719], [-0.001, 3.555, 4.719], [0.004, 1.78, 5.348], [-1.542, 4.443, 5.348], [-3.076, 1.773, 5.349], [-4.608, -0.883, 7.235], [-3.075, 1.77, 7.238], [-1.544, 4.445, 7.234], [-4.616, 2.666, 7.852], [-1.536, 2.667, 7.855], [-3.076, -0.001, 7.898], [-4.62, 2.669, 9.724], [-1.533, 2.67, 9.733], [-3.077, -0.0, 9.835], [-3.079, 1.821, 10.39], [-1.504, 4.429, 10.421], [-0.03, 1.755, 10.419], [-3.027, 2.3, 12.69], [-1.08, 4.206, 12.732], [-0.405, 1.559, 12.742], [-3.047, 0.033, 13.191], [0.495, 0.266, 15.297], [-0.198, 3.004, 15.327], [-2.113, 1.035, 15.195], [-1.849, -1.068, 16.367], [-1.242, 3.283, 18.464], [-1.697, 0.682, 17.956], [-3.823, -1.033, 17.658], [-3.714, 2.091, 19.209], [-3.774, 2.297, 22.063], [-3.754, 4.958, 20.44], [-1.263, 5.936, 20.581], [-1.428, 3.349, 21.31]]}, "structure_relaxed_in_r2scan": {"lattice_angstrom": [[0.0, 5.329, 0.0], [-4.615, -2.664, 0.0], [1.861, 4.022, 38.312]], "species": ["Pt", "Sn", "Pt", "Pt", "Si", "Pt", "Pt", "Pt", "Si", "Si", "Si", "C", "C", "C", "Si", "Si", "Si", "C", "C", "C", "Si", "Si", "Si", "C", "C", "C", "Si", "Si", "Si", "C", "C", "C", "Si", "Si", "Si", "C", "C", "C", "Si", "Si", "Si", "C", "C", "C", "Si", "Si", "Si", "C", "C", "C", "Si", "Si", "Si", "C", "C", "C", "Si", "Si", "Si", "Pt", "Pt", "Pt", "Si", "Sn", "Pt", "Pt", "Si", "Pt", "Pt", "Pt", "Sn", "Pt", "Pt", "Pt", "Sn"], "cartesian_positions_angstrom": [[-3.422, 2.445, -14.879], [-0.841, 3.418, -15.057], [-2.76, -0.218, -14.329], [-0.456, 1.295, -13.334], [-2.706, 1.629, -12.829], [-1.482, 3.036, -11.269], [-4.256, 2.472, -11.124], [-3.397, -0.238, -11.33], [-1.561, -0.543, -9.75], [-0.312, 1.611, -9.723], [-2.738, 1.563, -9.705], [-1.551, -0.886, -7.882], [-0.008, 1.777, -7.87], [-3.076, 1.765, -7.861], [-4.62, 2.659, -7.247], [-3.085, -0.008, -7.23], [-1.544, 2.668, -7.237], [-3.082, -0.004, -5.342], [-0.002, -0.003, -5.351], [-1.541, 2.667, -5.346], [-0.004, 1.774, -4.717], [-1.54, 4.44, -4.715], [-3.079, 1.776, -4.717], [0.0, 1.776, -2.831], [-1.538, 4.441, -2.831], [-3.077, 1.776, -2.831], [-1.538, 0.888, -2.204], [-3.077, -1.776, -2.204], [0.0, 3.553, -2.204], [-1.538, 0.888, -0.317], [-3.077, -1.776, -0.317], [0.0, 3.553, -0.317], [-3.077, 0.0, 0.314], [0.0, 0.0, 0.314], [-1.538, 2.664, 0.314], [-3.077, 0.0, 2.206], [0.0, 0.0, 2.206], [-1.538, 2.664, 2.206], [-1.538, 0.888, 2.831], [-3.077, -1.776, 2.831], [0.0, 3.553, 2.831], [-1.534, 0.89, 4.715], [-3.074, -1.778, 4.715], [0.001, 3.554, 4.715], [0.008, 1.779, 5.347], [-1.54, 4.444, 5.347], [-3.074, 1.772, 5.349], [-4.603, -0.884, 7.23], [-3.071, 1.77, 7.235], [-1.54, 4.446, 7.23], [-4.612, 2.666, 7.852], [-1.53, 2.667, 7.852], [-3.072, -0.001, 7.901], [-4.612, 2.669, 9.725], [-1.526, 2.67, 9.726], [-3.07, -0.0, 9.84], [-3.071, 1.821, 10.39], [-1.496, 4.426, 10.419], [-0.026, 1.756, 10.425], [-3.032, 2.304, 12.681], [-1.088, 4.202, 12.723], [-0.401, 1.573, 12.76], [-3.04, 0.05, 13.166], [0.477, 0.263, 15.278], [-0.214, 3.007, 15.363], [-2.129, 1.038, 15.174], [-1.882, -1.039, 16.327], [-1.242, 3.25, 18.376], [-1.695, 0.65, 17.985], [-3.816, -1.071, 17.676], [-3.733, 2.076, 19.198], [-3.738, 2.279, 22.104], [-3.749, 4.996, 20.455], [-1.236, 5.955, 20.619], [-1.47, 3.368, 21.24]]}}, {"contact_face": "(100)", "contact_strains_percent": [-2.7, -6.4], "area_angstrom2": 73.8, "formula": "C81Pt53Si92Sn15", "electron_barrier_eV": 1.62, "hole_barrier_eV": 1.29, "interface_energy_J_per_m2": 0.17, "rough_electron_barrier_at_the_opposite_face_eV": 0.94, "k_mesh": [6, 2, 1], "largest_force_eV_per_angstrom": 0.057, "relaxation_settled": true, "thickest_mixed_layer_angstrom": 0.4, "contact_atoms": 68, "contact_atoms_over_3.6_angstrom_from_the_semiconductors": 46, "structure_from_the_learned_potential": {"lattice_angstrom": [[0.0, 5.329, 0.0], [-13.845, -2.664, 0.0], [1.856, -0.705, 39.865]], "species": ["Sn", "Sn", "Sn", "Sn", "Sn", "Pt", "Pt", "Pt", "Pt", "Pt", "Pt", "Pt", "Pt", "Pt", "Pt", "Pt", "Pt", "Pt", "Pt", "Si", "Si", "Si", "Si", "Si", "Si", "Si", "Si", "Si", "C", "C", "C", "C", "C", "C", "C", "C", "C", "Si", "Si", "Si", "Si", "Si", "Si", "Si", "Si", "Si", "C", "C", "C", "C", "C", "C", "C", "C", "C", "Si", "Si", "Si", "Si", "Si", "Si", "Si", "Si", "Si", "C", "C", "C", "C", "C", "C", "C", "C", "C", "Si", "Si", "Si", "Si", "Si", "Si", "Si", "Si", "Si", "C", "C", "C", "C", "C", "C", "C", "C", "C", "Si", "Si", "Si", "Si", "Si", "Si", "Si", "Si", "Si", "C", "C", "C", "C", "C", "C", "C", "C", "C", "Si", "Si", "Si", "Si", "Si", "Si", "Si", "Si", "Si", "C", "C", "C", "C", "C", "C", "C", "C", "C", "Si", "Si", "Si", "Si", "Si", "Si", "Si", "Si", "Si", "C", "C", "C", "C", "C", "C", "C", "C", "C", "Si", "Si", "Si", "Si", "Si", "Si", "Si", "Si", "Si", "C", "C", "C", "C", "C", "C", "C", "C", "C", "Si", "Si", "Si", "Si", "Si", "Si", "Si", "Si", "Si", "C", "C", "C", "C", "C", "C", "C", "C", "C", "Si", "Si", "Si", "Si", "Si", "Si", "Si", "Si", "Si", "Pt", "Pt", "Pt", "Pt", "Pt", "Pt", "Pt", "Pt", "Pt", "Si", "Si", "Pt", "Pt", "Pt", "Pt", "Sn", "Pt", "Sn", "Sn", "Sn", "Sn", "Pt", "Pt", "Pt", "Pt", "Pt", "Pt", "Pt", "Pt", "Pt", "Pt", "Pt", "Sn", "Pt", "Sn", "Pt", "Sn", "Pt", "Sn", "Pt", "Sn", "Pt", "Pt", "Pt", "Pt", "Pt", "Pt", "Pt", "Pt", "Pt", "Pt"], "cartesian_positions_angstrom": [[-5.492, 1.222, -16.183], [-8.339, -1.454, -16.183], [-11.005, 1.359, -16.061], [-2.831, 4.024, -16.083], [0.006, 1.102, -15.984], [-11.104, -1.269, -16.146], [-2.726, 1.389, -16.147], [-0.002, 3.698, -16.099], [-5.574, 3.885, -16.009], [-8.253, 1.202, -16.012], [-1.776, 2.84, -13.762], [-12.07, 0.173, -13.758], [-4.584, 2.321, -13.771], [-9.259, -0.343, -13.773], [-7.358, 2.816, -13.76], [-6.485, 0.152, -13.758], [-13.844, 2.328, -13.639], [-11.074, 2.872, -13.646], [-2.772, 0.203, -13.65], [-5.826, 3.717, -12.269], [-8.02, 1.052, -12.268], [-3.342, 3.715, -12.261], [-10.505, 1.05, -12.262], [-4.647, 0.554, -12.263], [-9.196, 3.22, -12.263], [-0.002, 3.185, -12.19], [-12.616, -1.589, -12.189], [-1.235, 1.076, -12.193], [-6.139, 3.554, -10.409], [-7.707, 0.89, -10.408], [-3.08, 3.556, -10.399], [-4.622, 0.877, -10.404], [-10.766, 0.891, -10.4], [-9.224, 3.542, -10.404], [-13.846, 0.877, -10.35], [-1.529, 0.894, -10.353], [-12.318, -1.771, -10.35], [-7.686, -0.89, -9.794], [-6.16, 1.775, -9.794], [-3.084, 1.776, -9.778], [-10.763, -0.888, -9.778], [-12.306, 1.773, -9.762], [-1.541, 4.439, -9.762], [-4.615, 4.439, -9.729], [-9.232, 1.775, -9.729], [-0.002, 1.776, -9.679], [-7.691, -0.888, -7.9], [-6.157, 1.776, -7.899], [-3.082, 1.776, -7.888], [-12.304, 1.773, -7.876], [-1.542, 4.438, -7.876], [-10.764, -0.888, -7.888], [-4.616, -0.888, -7.861], [-9.231, 1.776, -7.861], [-13.846, -0.891, -7.825], [-7.689, 2.667, -7.242], [-6.158, 0.003, -7.242], [-4.62, 2.661, -7.239], [-9.227, -0.004, -7.238], [-10.77, 2.666, -7.232], [-3.077, 0.002, -7.232], [-13.846, 2.655, -7.221], [-1.548, 2.665, -7.224], [-12.3, -0.0, -7.223], [-12.303, -0.0, -5.34], [-9.229, -0.002, -5.35], [-10.77, 2.666, -5.346], [-6.157, 0.002, -5.352], [-7.691, 2.666, -5.352], [-3.078, 0.001, -5.346], [-4.618, 2.662, -5.35], [-0.001, -0.006, -5.338], [-1.544, 2.664, -5.34], [-0.001, 1.776, -4.716], [-10.766, -0.888, -4.714], [-12.305, 1.776, -4.713], [-7.691, -0.888, -4.718], [-9.229, 1.776, -4.72], [-4.617, 4.441, -4.72], [-6.155, 1.776, -4.718], [-1.541, 4.44, -4.713], [-3.08, 1.776, -4.714], [0.0, 1.776, -2.831], [-10.768, -0.888, -2.831], [-12.307, 1.776, -2.831], [-7.692, -0.888, -2.831], [-9.23, 1.776, -2.831], [-4.615, 4.441, -2.831], [-6.153, 1.776, -2.831], [-1.538, 4.441, -2.831], [-3.077, 1.776, -2.831], [-1.538, 0.888, -2.204], [-12.307, -1.776, -2.204], [0.0, 3.553, -2.204], [-9.23, -1.776, -2.204], [-10.768, 0.888, -2.204], [-6.153, 3.553, -2.204], [-7.692, 0.888, -2.204], [-3.077, 3.553, -2.204], [-4.615, 0.888, -2.204], [-1.538, 0.888, -0.317], [-12.307, -1.776, -0.317], [0.0, 3.553, -0.317], [-9.23, -1.776, -0.317], [-10.768, 0.888, -0.317], [-6.153, 3.553, -0.317], [-7.692, 0.888, -0.317], [-3.077, 3.553, -0.317], [-4.615, 0.888, -0.317], [-12.307, 0.0, 0.314], [-9.23, 0.0, 0.314], [-10.768, 2.664, 0.314], [-6.153, 0.0, 0.314], [-7.692, 2.664, 0.314], [-3.077, 0.0, 0.314], [-4.615, 2.664, 0.314], [0.0, 0.0, 0.314], [-1.538, 2.664, 0.314], [-12.307, 0.0, 2.206], [-9.23, 0.0, 2.206], [-10.768, 2.664, 2.206], [-6.153, 0.0, 2.206], [-7.692, 2.664, 2.206], [-3.077, 0.0, 2.206], [-4.615, 2.664, 2.206], [0.0, 0.0, 2.206], [-1.538, 2.664, 2.206], [-1.538, 0.888, 2.831], [-12.307, -1.776, 2.831], [0.0, 3.553, 2.831], [-9.23, -1.776, 2.831], [-10.768, 0.888, 2.831], [-6.153, 3.553, 2.831], [-7.692, 0.888, 2.831], [-3.077, 3.553, 2.831], [-4.615, 0.888, 2.831], [-1.539, 0.884, 4.726], [-12.307, -1.773, 4.717], [-0.001, 3.552, 4.721], [-9.23, -1.774, 4.713], [-10.768, 0.892, 4.713], [-6.153, 3.556, 4.717], [-7.692, 0.892, 4.713], [-3.076, 3.548, 4.726], [-4.614, 0.888, 4.721], [-0.001, 1.776, 5.351], [-10.766, -0.884, 5.342], [-12.306, 1.779, 5.343], [-7.694, -0.883, 5.343], [-9.23, 1.779, 5.345], [-4.614, 4.441, 5.351], [-6.155, 1.78, 5.344], [-1.538, 4.435, 5.36], [-3.076, 1.77, 5.36], [-12.302, 1.782, 7.224], [-10.764, -0.878, 7.22], [-6.158, 1.781, 7.224], [-7.697, -0.877, 7.222], [-9.23, 1.785, 7.226], [-13.845, -0.887, 7.24], [-4.614, 4.441, 7.24], [-1.537, 4.428, 7.259], [-3.079, 1.765, 7.26], [-13.834, 2.664, 7.865], [-4.627, 2.664, 7.865], [-10.764, 2.68, 7.854], [-12.297, 0.006, 7.858], [-7.696, 2.68, 7.855], [-6.162, 0.005, 7.858], [-9.231, 0.012, 7.868], [-3.076, -0.017, 7.895], [-1.538, 2.647, 7.895], [-12.284, 0.008, 9.737], [-6.176, 0.007, 9.738], [-13.816, 2.667, 9.756], [-10.759, 2.694, 9.736], [-7.702, 2.696, 9.737], [-4.644, 2.665, 9.756], [-9.232, 0.022, 9.765], [-3.071, -0.043, 9.818], [-1.546, 2.622, 9.818], [-1.479, 4.411, 10.404], [-3.136, 1.746, 10.405], [-12.262, 1.781, 10.39], [-6.198, 1.781, 10.39], [-9.23, 1.803, 10.393], [-13.791, -0.887, 10.425], [-4.669, -0.89, 10.427], [-10.753, -0.874, 10.437], [-7.707, -0.871, 10.436], [-3.792, 1.668, 12.697], [-0.815, 4.334, 12.696], [-13.348, -0.834, 12.727], [-5.107, -0.835, 12.732], [-11.905, 1.54, 12.685], [-6.543, 1.538, 12.687], [-9.225, 2.104, 12.704], [-7.849, -0.873, 12.787], [-10.612, -0.88, 12.789], [-2.982, 3.763, 13.11], [-1.624, 1.099, 13.114], [-11.937, 0.309, 15.311], [-6.521, 0.315, 15.316], [-3.755, 3.299, 15.322], [-0.849, 0.639, 15.322], [-9.228, 0.612, 14.926], [-9.216, 3.334, 15.316], [-6.498, 3.02, 14.949], [-11.945, 3.016, 14.951], [-0.862, 3.269, 15.376], [-3.744, 0.602, 15.382], [-2.282, 4.546, 17.397], [-13.3, 1.895, 17.324], [-13.363, -0.783, 17.504], [-10.604, -0.841, 17.485], [-7.842, -0.849, 17.489], [-5.085, -0.782, 17.498], [-5.148, 1.896, 17.331], [-2.32, 1.881, 17.413], [-10.583, 1.825, 17.214], [-7.868, 1.819, 17.231], [-0.914, 0.459, 19.533], [-0.89, 3.16, 19.503], [-11.954, 0.684, 19.518], [-11.983, -2.041, 19.53], [-6.482, 0.647, 19.504], [-6.465, 3.267, 19.539], [-3.68, 3.179, 19.524], [-3.699, 0.53, 19.508], [-9.234, 3.008, 19.494], [-9.223, 0.405, 19.492], [-2.3, 4.541, 21.669], [-13.361, 1.869, 21.735], [-13.362, -0.789, 21.56], [-10.602, -0.806, 21.555], [-7.835, -0.79, 21.583], [-5.069, -0.815, 21.626], [-5.063, 1.847, 21.663], [-2.292, 1.89, 21.611], [-10.612, 1.854, 21.761], [-7.843, 1.86, 21.7]]}, "structure_relaxed_in_r2scan": {"lattice_angstrom": [[0.0, 5.329, 0.0], [-13.845, -2.664, 0.0], [1.841, -0.733, 39.955]], "species": ["Sn", "Sn", "Sn", "Sn", "Sn", "Pt", "Pt", "Pt", "Pt", "Pt", "Pt", "Pt", "Pt", "Pt", "Pt", "Pt", "Pt", "Pt", "Pt", "Si", "Si", "Si", "Si", "Si", "Si", "Si", "Si", "Si", "C", "C", "C", "C", "C", "C", "C", "C", "C", "Si", "Si", "Si", "Si", "Si", "Si", "Si", "Si", "Si", "C", "C", "C", "C", "C", "C", "C", "C", "C", "Si", "Si", "Si", "Si", "Si", "Si", "Si", "Si", "Si", "C", "C", "C", "C", "C", "C", "C", "C", "C", "Si", "Si", "Si", "Si", "Si", "Si", "Si", "Si", "Si", "C", "C", "C", "C", "C", "C", "C", "C", "C", "Si", "Si", "Si", "Si", "Si", "Si", "Si", "Si", "Si", "C", "C", "C", "C", "C", "C", "C", "C", "C", "Si", "Si", "Si", "Si", "Si", "Si", "Si", "Si", "Si", "C", "C", "C", "C", "C", "C", "C", "C", "C", "Si", "Si", "Si", "Si", "Si", "Si", "Si", "Si", "Si", "C", "C", "C", "C", "C", "C", "C", "C", "C", "Si", "Si", "Si", "Si", "Si", "Si", "Si", "Si", "Si", "C", "C", "C", "C", "C", "C", "C", "C", "C", "Si", "Si", "Si", "Si", "Si", "Si", "Si", "Si", "Si", "C", "C", "C", "C", "C", "C", "C", "C", "C", "Si", "Si", "Si", "Si", "Si", "Si", "Si", "Si", "Si", "Pt", "Pt", "Pt", "Pt", "Pt", "Pt", "Pt", "Pt", "Pt", "Si", "Si", "Pt", "Pt", "Pt", "Pt", "Sn", "Pt", "Sn", "Sn", "Sn", "Sn", "Pt", "Pt", "Pt", "Pt", "Pt", "Pt", "Pt", "Pt", "Pt", "Pt", "Pt", "Sn", "Pt", "Sn", "Pt", "Sn", "Pt", "Sn", "Pt", "Sn", "Pt", "Pt", "Pt", "Pt", "Pt", "Pt", "Pt", "Pt", "Pt", "Pt"], "cartesian_positions_angstrom": [[-5.455, 1.208, -16.164], [-8.336, -1.483, -16.175], [-10.986, 1.409, -16.023], [-2.815, 4.07, -16.04], [0.033, 1.072, -15.926], [-11.092, -1.211, -16.206], [-2.688, 1.445, -16.2], [0.013, 3.665, -16.099], [-5.555, 3.871, -16.033], [-8.237, 1.166, -16.052], [-1.778, 2.845, -13.735], [-12.074, 0.176, -13.743], [-4.6, 2.337, -13.746], [-9.252, -0.341, -13.76], [-7.349, 2.828, -13.761], [-6.498, 0.166, -13.767], [-13.847, 2.292, -13.631], [-11.096, 2.906, -13.656], [-2.758, 0.246, -13.657], [-5.827, 3.733, -12.261], [-8.029, 1.062, -12.264], [-3.335, 3.741, -12.263], [-10.513, 1.071, -12.268], [-4.636, 0.546, -12.268], [-9.216, 3.206, -12.27], [-0.002, 3.155, -12.163], [-12.644, -1.601, -12.18], [-1.208, 1.063, -12.181], [-6.142, 3.558, -10.405], [-7.709, 0.892, -10.406], [-3.082, 3.56, -10.396], [-4.624, 0.875, -10.405], [-10.768, 0.893, -10.399], [-9.227, 3.539, -10.407], [-13.847, 0.875, -10.332], [-1.529, 0.892, -10.344], [-12.322, -1.772, -10.343], [-7.692, -0.889, -9.799], [-6.16, 1.775, -9.799], [-3.085, 1.777, -9.784], [-10.765, -0.888, -9.784], [-12.307, 1.774, -9.759], [-1.543, 4.439, -9.758], [-4.616, 4.44, -9.727], [-9.235, 1.774, -9.729], [-0.003, 1.774, -9.675], [-7.692, -0.889, -7.899], [-6.158, 1.776, -7.899], [-3.084, 1.775, -7.886], [-12.305, 1.771, -7.87], [-1.543, 4.436, -7.869], [-10.765, -0.889, -7.887], [-4.617, -0.889, -7.858], [-9.232, 1.775, -7.859], [-13.847, -0.893, -7.819], [-7.689, 2.667, -7.246], [-6.16, 0.003, -7.246], [-4.62, 2.658, -7.242], [-9.229, -0.006, -7.243], [-10.771, 2.666, -7.236], [-3.077, 0.002, -7.235], [-13.847, 2.653, -7.223], [-1.549, 2.663, -7.226], [-12.3, -0.002, -7.226], [-12.302, -0.001, -5.339], [-9.228, -0.002, -5.35], [-10.769, 2.666, -5.346], [-6.157, 0.002, -5.352], [-7.69, 2.666, -5.352], [-3.078, 0.001, -5.345], [-4.618, 2.662, -5.35], [-0.001, -0.007, -5.337], [-1.544, 2.663, -5.339], [-0.0, 1.774, -4.716], [-10.766, -0.889, -4.714], [-12.305, 1.775, -4.713], [-7.692, -0.888, -4.718], [-9.229, 1.776, -4.72], [-4.618, 4.441, -4.72], [-6.155, 1.777, -4.718], [-1.541, 4.439, -4.713], [-3.08, 1.776, -4.714], [0.0, 1.776, -2.831], [-10.768, -0.888, -2.831], [-12.307, 1.776, -2.831], [-7.692, -0.888, -2.831], [-9.23, 1.776, -2.831], [-4.615, 4.441, -2.831], [-6.153, 1.776, -2.831], [-1.538, 4.441, -2.831], [-3.077, 1.776, -2.831], [-1.538, 0.888, -2.204], [-12.307, -1.776, -2.204], [0.0, 3.553, -2.204], [-9.23, -1.776, -2.204], [-10.768, 0.888, -2.204], [-6.153, 3.553, -2.204], [-7.692, 0.888, -2.204], [-3.077, 3.553, -2.204], [-4.615, 0.888, -2.204], [-1.538, 0.888, -0.317], [-12.307, -1.776, -0.317], [0.0, 3.553, -0.317], [-9.23, -1.776, -0.317], [-10.768, 0.888, -0.317], [-6.153, 3.553, -0.317], [-7.692, 0.888, -0.317], [-3.077, 3.553, -0.317], [-4.615, 0.888, -0.317], [-12.307, 0.0, 0.314], [-9.23, 0.0, 0.314], [-10.768, 2.664, 0.314], [-6.153, 0.0, 0.314], [-7.692, 2.664, 0.314], [-3.077, 0.0, 0.314], [-4.615, 2.664, 0.314], [0.0, 0.0, 0.314], [-1.538, 2.664, 0.314], [-12.307, 0.0, 2.206], [-9.23, 0.0, 2.206], [-10.768, 2.664, 2.206], [-6.153, 0.0, 2.206], [-7.692, 2.664, 2.206], [-3.077, 0.0, 2.206], [-4.615, 2.664, 2.206], [0.0, 0.0, 2.206], [-1.538, 2.664, 2.206], [-1.538, 0.888, 2.831], [-12.307, -1.776, 2.831], [0.0, 3.553, 2.831], [-9.23, -1.776, 2.831], [-10.768, 0.888, 2.831], [-6.153, 3.553, 2.831], [-7.692, 0.888, 2.831], [-3.077, 3.553, 2.831], [-4.615, 0.888, 2.831], [-1.539, 0.888, 4.723], [-12.308, -1.771, 4.714], [-0.001, 3.555, 4.717], [-9.23, -1.772, 4.709], [-10.768, 0.894, 4.709], [-6.152, 3.558, 4.714], [-7.691, 0.894, 4.709], [-3.076, 3.552, 4.723], [-4.613, 0.891, 4.717], [-0.001, 1.78, 5.349], [-10.766, -0.88, 5.337], [-12.306, 1.782, 5.34], [-7.693, -0.88, 5.337], [-9.23, 1.782, 5.338], [-4.614, 4.445, 5.349], [-6.153, 1.782, 5.34], [-1.538, 4.44, 5.356], [-3.077, 1.776, 5.356], [-12.303, 1.786, 7.22], [-10.763, -0.873, 7.215], [-6.156, 1.786, 7.219], [-7.697, -0.873, 7.215], [-9.23, 1.79, 7.218], [-13.845, -0.88, 7.238], [-4.614, 4.448, 7.238], [-1.534, 4.438, 7.253], [-3.08, 1.773, 7.253], [-13.832, 2.672, 7.866], [-4.626, 2.672, 7.866], [-10.765, 2.685, 7.847], [-12.296, 0.012, 7.854], [-7.694, 2.685, 7.846], [-6.163, 0.012, 7.853], [-9.23, 0.018, 7.863], [-3.074, -0.007, 7.891], [-1.54, 2.657, 7.891], [-12.284, 0.023, 9.738], [-6.175, 0.023, 9.737], [-13.815, 2.68, 9.761], [-10.758, 2.707, 9.726], [-7.7, 2.707, 9.725], [-4.643, 2.68, 9.76], [-9.23, 0.035, 9.76], [-3.068, -0.023, 9.807], [-1.545, 2.641, 9.808], [-1.489, 4.427, 10.398], [-3.125, 1.763, 10.401], [-12.26, 1.801, 10.39], [-6.198, 1.801, 10.388], [-9.229, 1.818, 10.364], [-13.798, -0.869, 10.414], [-4.659, -0.869, 10.411], [-10.754, -0.862, 10.427], [-7.705, -0.862, 10.426], [-3.741, 1.657, 12.692], [-0.868, 4.321, 12.687], [-13.306, -0.759, 12.7], [-5.152, -0.756, 12.695], [-11.924, 1.588, 12.699], [-6.532, 1.593, 12.697], [-9.225, 2.045, 12.68], [-7.852, -0.919, 12.78], [-10.606, -0.928, 12.781], [-3.054, 3.78, 13.109], [-1.557, 1.112, 13.114], [-11.951, 0.28, 15.324], [-6.516, 0.281, 15.313], [-3.692, 3.277, 15.358], [-0.916, 0.631, 15.368], [-9.236, 0.643, 14.966], [-9.229, 3.36, 15.306], [-6.469, 2.993, 15.011], [-11.985, 2.991, 15.01], [-0.859, 3.267, 15.358], [-3.759, 0.591, 15.364], [-2.286, 4.503, 17.455], [-13.312, 1.856, 17.33], [-13.368, -0.827, 17.543], [-10.604, -0.861, 17.512], [-7.847, -0.866, 17.511], [-5.088, -0.814, 17.521], [-5.142, 1.867, 17.332], [-2.326, 1.837, 17.497], [-10.588, 1.803, 17.234], [-7.867, 1.8, 17.223], [-0.897, 0.347, 19.593], [-0.898, 3.076, 19.567], [-11.966, 0.724, 19.562], [-11.968, -2.028, 19.565], [-6.478, 0.678, 19.536], [-6.471, 3.275, 19.569], [-3.708, 3.132, 19.571], [-3.696, 0.483, 19.581], [-9.219, 2.904, 19.528], [-9.229, 0.33, 19.529], [-2.305, 4.519, 21.762], [-13.351, 1.841, 21.845], [-13.343, -0.815, 21.591], [-10.602, -0.817, 21.589], [-7.834, -0.81, 21.603], [-5.076, -0.89, 21.674], [-5.051, 1.773, 21.743], [-2.282, 1.877, 21.653], [-10.614, 1.838, 21.848], [-7.837, 1.829, 21.777]]}}, {"contact_face": "(110)", "contact_strains_percent": [1.9, -6.4], "area_angstrom2": 65.6, "formula": "C72Pt43Si82Sn13", "electron_barrier_eV": 1.34, "hole_barrier_eV": 1.57, "interface_energy_J_per_m2": 0.5, "rough_electron_barrier_at_the_opposite_face_eV": 0.79, "k_mesh": [6, 2, 1], "largest_force_eV_per_angstrom": 0.052, "relaxation_settled": true, "thickest_mixed_layer_angstrom": 2.3, "contact_atoms": 56, "contact_atoms_over_3.6_angstrom_from_the_semiconductors": 31, "structure_from_the_learned_potential": {"lattice_angstrom": [[0.0, 5.329, 0.0], [-12.307, 0.0, 0.0], [-1.244, 0.515, 39.749]], "species": ["Pt", "Sn", "Pt", "Pt", "Sn", "Sn", "Pt", "Pt", "Pt", "Si", "Pt", "Pt", "Pt", "Pt", "Pt", "Pt", "Pt", "Pt", "Si", "Si", "Si", "Si", "Si", "Si", "Si", "Si", "C", "C", "C", "C", "C", "C", "C", "C", "Si", "Si", "Si", "Si", "Si", "Si", "Si", "Si", "C", "C", "C", "C", "C", "C", "C", "C", "Si", "Si", "Si", "Si", "Si", "Si", "Si", "Si", "C", "C", "C", "C", "C", "C", "C", "C", "Si", "Si", "Si", "Si", "Si", "Si", "Si", "Si", "C", "C", "C", "C", "C", "C", "C", "C", "Si", "Si", "Si", "Si", "Si", "Si", "Si", "Si", "C", "C", "C", "C", "C", "C", "C", "C", "Si", "Si", "Si", "Si", "Si", "Si", "Si", "Si", "C", "C", "C", "C", "C", "C", "C", "C", "Si", "Si", "Si", "Si", "Si", "Si", "Si", "Si", "C", "C", "C", "C", "C", "C", "C", "C", "Si", "Si", "Si", "Si", "Si", "Si", "Si", "Si", "C", "C", "C", "C", "C", "C", "C", "C", "Si", "Si", "Si", "Si", "Si", "Si", "Si", "Si", "C", "C", "C", "C", "C", "C", "C", "C", "Si", "Si", "Si", "Si", "Si", "Si", "Si", "Si", "Pt", "Pt", "Pt", "Pt", "Si", "Pt", "Pt", "Pt", "Pt", "Sn", "Pt", "Sn", "Pt", "Sn", "Pt", "Sn", "Pt", "Pt", "Pt", "Pt", "Pt", "Pt", "Pt", "Sn", "Pt", "Sn", "Pt", "Sn", "Pt", "Pt", "Pt", "Pt", "Pt", "Pt", "Pt", "Sn", "Pt", "Sn", "Pt", "Sn"], "cartesian_positions_angstrom": [[-0.955, 3.518, -17.738], [-4.841, 4.68, -17.034], [-10.035, 1.493, -16.357], [-7.013, 3.148, -16.258], [-7.665, 0.517, -16.06], [-12.17, -0.009, -16.073], [-9.694, 4.08, -16.063], [-2.535, 0.114, -15.994], [-4.392, 2.229, -15.934], [-2.218, 3.084, -15.761], [-12.291, 2.55, -15.214], [-6.362, 1.67, -13.881], [-4.521, 4.802, -13.74], [-9.506, 1.801, -13.67], [-7.58, 4.241, -13.666], [-2.659, 1.671, -13.719], [-10.907, 4.502, -13.602], [-1.497, 4.307, -13.547], [-5.844, 3.445, -12.334], [-7.855, 0.813, -12.34], [-4.574, 1.276, -12.3], [-3.263, 3.45, -12.265], [-9.28, 3.586, -12.25], [-12.264, 3.233, -12.195], [-11.087, 1.019, -12.177], [-1.189, 0.868, -12.165], [-7.712, 0.893, -10.459], [-6.138, 3.563, -10.45], [-4.612, 0.906, -10.435], [-3.074, 3.554, -10.394], [-9.24, 3.552, -10.395], [-10.786, 0.887, -10.33], [-1.522, 0.881, -10.325], [-12.306, 3.523, -10.337], [-7.682, 4.441, -9.806], [-6.156, 1.787, -9.805], [-4.612, 4.456, -9.787], [-9.241, 1.772, -9.76], [-1.536, 4.425, -9.743], [-3.074, 1.777, -9.753], [-10.78, 4.434, -9.734], [-0.003, 1.768, -9.655], [-7.688, 4.444, -7.913], [-4.617, 4.45, -7.899], [-6.16, 1.78, -7.913], [-9.226, 1.777, -7.88], [-3.081, 1.777, -7.874], [-10.767, 4.433, -7.858], [-1.542, 4.432, -7.86], [-12.309, 1.77, -7.808], [-7.69, 2.669, -7.251], [-6.155, 0.006, -7.256], [-4.622, 2.669, -7.253], [-9.225, -0.002, -7.241], [-3.08, 5.329, -7.235], [-10.763, 2.661, -7.21], [-0.002, 5.316, -7.208], [-1.548, 2.663, -7.209], [-9.226, 0.0, -5.352], [-10.764, 2.662, -5.332], [-6.155, 5.333, -5.361], [-7.69, 2.668, -5.358], [-3.081, 5.33, -5.346], [-4.621, 2.668, -5.359], [-0.002, -0.008, -5.33], [-1.545, 2.662, -5.331], [-10.764, 4.44, -4.711], [-0.001, 1.774, -4.711], [-7.689, 4.442, -4.72], [-9.225, 1.776, -4.716], [-4.619, 4.442, -4.72], [-6.154, 1.779, -4.722], [-1.544, 4.439, -4.71], [-3.084, 1.777, -4.715], [-10.768, 4.441, -2.831], [0.0, 1.776, -2.831], [-7.692, 4.441, -2.831], [-9.23, 1.776, -2.831], [-4.615, 4.441, -2.831], [-6.153, 1.776, -2.831], [-1.538, 4.441, -2.831], [-3.077, 1.776, -2.831], [0.0, 3.553, -2.204], [-1.538, 0.888, -2.204], [-9.23, 3.553, -2.204], [-10.768, 0.888, -2.204], [-6.153, 3.553, -2.204], [-7.692, 0.888, -2.204], [-3.077, 3.553, -2.204], [-4.615, 0.888, -2.204], [0.0, 3.553, -0.317], [-1.538, 0.888, -0.317], [-9.23, 3.553, -0.317], [-10.768, 0.888, -0.317], [-6.153, 3.553, -0.317], [-7.692, 0.888, -0.317], [-3.077, 3.553, -0.317], [-4.615, 0.888, -0.317], [-9.23, 0.0, 0.314], [-10.768, 2.664, 0.314], [-6.153, 5.329, 0.314], [-7.692, 2.664, 0.314], [-3.077, 5.329, 0.314], [-4.615, 2.664, 0.314], [0.0, 0.0, 0.314], [-1.538, 2.664, 0.314], [-9.23, 0.0, 2.206], [-10.768, 2.664, 2.206], [-6.153, 5.329, 2.206], [-7.692, 2.664, 2.206], [-3.077, 5.329, 2.206], [-4.615, 2.664, 2.206], [0.0, 0.0, 2.206], [-1.538, 2.664, 2.206], [0.0, 3.553, 2.831], [-1.538, 0.888, 2.831], [-9.23, 3.553, 2.831], [-10.768, 0.888, 2.831], [-6.153, 3.553, 2.831], [-7.692, 0.888, 2.831], [-3.077, 3.553, 2.831], [-4.615, 0.888, 2.831], [-0.0, 3.552, 4.718], [-1.536, 0.888, 4.722], [-9.228, 3.555, 4.718], [-10.772, 0.89, 4.718], [-6.154, 3.55, 4.72], [-7.692, 0.887, 4.716], [-3.077, 3.556, 4.721], [-4.612, 0.89, 4.72], [-10.769, 4.442, 5.344], [-0.002, 1.78, 5.355], [-7.69, 4.443, 5.352], [-9.232, 1.777, 5.342], [-4.62, 4.444, 5.348], [-6.155, 1.77, 5.348], [-1.536, 4.438, 5.351], [-3.071, 1.78, 5.347], [-9.234, 1.777, 7.221], [-10.77, 4.444, 7.225], [-4.623, 4.445, 7.237], [-6.155, 1.765, 7.236], [-3.068, 1.782, 7.237], [-1.535, 4.437, 7.243], [-7.689, 4.445, 7.244], [-12.308, 1.784, 7.252], [-4.618, 2.664, 7.845], [-3.078, 5.329, 7.849], [-7.698, 2.66, 7.849], [-10.758, 2.674, 7.866], [-12.3, 5.332, 7.868], [-9.238, 5.333, 7.862], [-1.536, 2.669, 7.898], [-6.157, 5.325, 7.904], [-4.62, 2.662, 9.718], [-3.078, 5.33, 9.723], [-7.704, 2.652, 9.723], [-9.25, 5.331, 9.744], [-10.743, 2.682, 9.755], [-12.294, 0.01, 9.756], [-1.538, 2.676, 9.85], [-6.161, 5.316, 9.857], [-6.166, 1.811, 10.391], [-3.125, 1.757, 10.388], [-12.242, 1.78, 10.405], [-1.533, 4.508, 10.41], [-7.749, 4.406, 10.405], [-4.581, 4.412, 10.422], [-9.223, 1.77, 10.426], [-10.764, 4.442, 10.459], [-6.233, 2.452, 12.624], [-8.364, 4.155, 12.651], [-4.094, 4.184, 12.71], [-3.517, 1.496, 12.723], [-1.577, 2.69, 12.745], [-9.032, 1.433, 12.729], [-1.435, 4.95, 12.746], [-11.827, 1.709, 12.739], [-10.996, 4.459, 12.775], [-6.219, 0.076, 13.617], [-0.038, 0.242, 15.152], [-8.411, 2.819, 15.095], [-4.039, 0.199, 15.241], [-3.998, 2.855, 15.282], [-8.291, 0.136, 15.267], [-12.244, 2.902, 15.246], [-2.015, 1.416, 16.835], [-1.978, 4.075, 16.513], [-6.223, 1.761, 16.294], [-6.167, 4.388, 16.754], [-10.289, 1.54, 16.614], [-10.311, 4.193, 16.622], [-4.09, 2.92, 18.149], [-4.148, 0.271, 18.049], [-8.2, 2.863, 18.042], [-8.293, 0.196, 18.125], [-12.33, 2.881, 18.21], [-12.194, 0.244, 18.132], [-1.999, 4.577, 19.324], [-2.091, 1.914, 19.935], [-6.196, 4.004, 19.698], [-6.241, 1.355, 19.395], [-10.231, 4.218, 19.64], [-10.248, 1.546, 19.661], [-4.158, 0.193, 20.847], [-4.42, 2.735, 21.255], [-8.224, 0.204, 21.205], [-8.254, 2.836, 20.949], [-12.263, 0.284, 21.189], [-12.158, 2.966, 21.09]]}, "structure_relaxed_in_r2scan": {"lattice_angstrom": [[0.0, 5.329, 0.0], [-12.307, 0.0, 0.0], [-1.421, 0.506, 39.847]], "species": ["Pt", "Sn", "Pt", "Pt", "Sn", "Sn", "Pt", "Pt", "Pt", "Si", "Pt", "Pt", "Pt", "Pt", "Pt", "Pt", "Pt", "Pt", "Si", "Si", "Si", "Si", "Si", "Si", "Si", "Si", "C", "C", "C", "C", "C", "C", "C", "C", "Si", "Si", "Si", "Si", "Si", "Si", "Si", "Si", "C", "C", "C", "C", "C", "C", "C", "C", "Si", "Si", "Si", "Si", "Si", "Si", "Si", "Si", "C", "C", "C", "C", "C", "C", "C", "C", "Si", "Si", "Si", "Si", "Si", "Si", "Si", "Si", "C", "C", "C", "C", "C", "C", "C", "C", "Si", "Si", "Si", "Si", "Si", "Si", "Si", "Si", "C", "C", "C", "C", "C", "C", "C", "C", "Si", "Si", "Si", "Si", "Si", "Si", "Si", "Si", "C", "C", "C", "C", "C", "C", "C", "C", "Si", "Si", "Si", "Si", "Si", "Si", "Si", "Si", "C", "C", "C", "C", "C", "C", "C", "C", "Si", "Si", "Si", "Si", "Si", "Si", "Si", "Si", "C", "C", "C", "C", "C", "C", "C", "C", "Si", "Si", "Si", "Si", "Si", "Si", "Si", "Si", "C", "C", "C", "C", "C", "C", "C", "C", "Si", "Si", "Si", "Si", "Si", "Si", "Si", "Si", "Pt", "Pt", "Pt", "Pt", "Si", "Pt", "Pt", "Pt", "Pt", "Sn", "Pt", "Sn", "Pt", "Sn", "Pt", "Sn", "Pt", "Pt", "Pt", "Pt", "Pt", "Pt", "Pt", "Sn", "Pt", "Sn", "Pt", "Sn", "Pt", "Pt", "Pt", "Pt", "Pt", "Pt", "Pt", "Sn", "Pt", "Sn", "Pt", "Sn"], "cartesian_positions_angstrom": [[-0.834, 3.456, -17.752], [-4.706, 4.576, -17.181], [-9.923, 1.475, -16.349], [-6.896, 3.159, -16.263], [-7.537, 0.502, -16.114], [-12.094, -0.011, -16.133], [-9.571, 4.066, -15.888], [-2.522, 0.011, -15.947], [-4.309, 2.176, -15.994], [-2.108, 2.993, -15.784], [-12.176, 2.549, -15.239], [-6.308, 1.709, -13.882], [-4.526, 4.791, -13.735], [-9.544, 1.857, -13.657], [-7.574, 4.258, -13.662], [-2.665, 1.629, -13.725], [-10.966, 4.552, -13.578], [-1.565, 4.219, -13.525], [-5.87, 3.466, -12.319], [-7.859, 0.852, -12.384], [-4.588, 1.264, -12.292], [-3.323, 3.394, -12.24], [-9.29, 3.645, -12.262], [-12.273, 3.272, -12.177], [-11.108, 1.052, -12.169], [-1.224, 0.793, -12.17], [-7.722, 0.905, -10.475], [-6.148, 3.565, -10.436], [-4.623, 0.903, -10.423], [-3.088, 3.548, -10.376], [-9.252, 3.57, -10.397], [-10.804, 0.898, -10.323], [-1.535, 0.875, -10.324], [-12.319, 3.526, -10.317], [-7.693, 4.456, -9.817], [-6.17, 1.788, -9.805], [-4.624, 4.453, -9.777], [-9.249, 1.785, -9.779], [-1.554, 4.424, -9.737], [-3.088, 1.774, -9.748], [-10.788, 4.444, -9.736], [-0.015, 1.767, -9.655], [-7.695, 4.451, -7.912], [-4.625, 4.451, -7.887], [-6.168, 1.782, -7.908], [-9.232, 1.782, -7.887], [-3.087, 1.774, -7.865], [-10.773, 4.44, -7.855], [-1.55, 4.434, -7.851], [-12.317, 1.773, -7.805], [-7.697, 2.675, -7.258], [-6.164, 0.009, -7.257], [-4.629, 2.67, -7.252], [-9.229, 0.005, -7.247], [-3.088, 5.328, -7.232], [-10.766, 2.666, -7.22], [-0.008, 5.318, -7.21], [-1.555, 2.664, -7.209], [-9.23, 0.004, -5.352], [-10.767, 2.664, -5.336], [-6.158, 5.335, -5.359], [-7.694, 2.671, -5.359], [-3.083, 5.329, -5.342], [-4.623, 2.668, -5.355], [-0.004, -0.006, -5.329], [-1.548, 2.664, -5.329], [-10.766, 4.441, -4.713], [-0.003, 1.775, -4.711], [-7.693, 4.445, -4.722], [-9.227, 1.778, -4.718], [-4.622, 4.443, -4.72], [-6.158, 1.78, -4.723], [-1.545, 4.44, -4.709], [-3.086, 1.776, -4.714], [-10.768, 4.441, -2.831], [0.0, 1.776, -2.831], [-7.692, 4.441, -2.831], [-9.23, 1.776, -2.831], [-4.615, 4.441, -2.831], [-6.153, 1.776, -2.831], [-1.538, 4.441, -2.831], [-3.077, 1.776, -2.831], [0.0, 3.553, -2.204], [-1.538, 0.888, -2.204], [-9.23, 3.553, -2.204], [-10.768, 0.888, -2.204], [-6.153, 3.553, -2.204], [-7.692, 0.888, -2.204], [-3.077, 3.553, -2.204], [-4.615, 0.888, -2.204], [0.0, 3.553, -0.317], [-1.538, 0.888, -0.317], [-9.23, 3.553, -0.317], [-10.768, 0.888, -0.317], [-6.153, 3.553, -0.317], [-7.692, 0.888, -0.317], [-3.077, 3.553, -0.317], [-4.615, 0.888, -0.317], [-9.23, 0.0, 0.314], [-10.768, 2.664, 0.314], [-6.153, 5.329, 0.314], [-7.692, 2.664, 0.314], [-3.077, 5.329, 0.314], [-4.615, 2.664, 0.314], [0.0, 0.0, 0.314], [-1.538, 2.664, 0.314], [-9.23, 0.0, 2.206], [-10.768, 2.664, 2.206], [-6.153, 5.329, 2.206], [-7.692, 2.664, 2.206], [-3.077, 5.329, 2.206], [-4.615, 2.664, 2.206], [0.0, 0.0, 2.206], [-1.538, 2.664, 2.206], [0.0, 3.553, 2.831], [-1.538, 0.888, 2.831], [-9.23, 3.553, 2.831], [-10.768, 0.888, 2.831], [-6.153, 3.553, 2.831], [-7.692, 0.888, 2.831], [-3.077, 3.553, 2.831], [-4.615, 0.888, 2.831], [-0.0, 3.553, 4.714], [-1.537, 0.888, 4.719], [-9.228, 3.555, 4.715], [-10.773, 0.89, 4.715], [-6.154, 3.549, 4.717], [-7.692, 0.887, 4.714], [-3.078, 3.556, 4.718], [-4.612, 0.889, 4.716], [-10.768, 4.442, 5.341], [-0.002, 1.781, 5.352], [-7.688, 4.442, 5.349], [-9.232, 1.777, 5.338], [-4.621, 4.443, 5.346], [-6.154, 1.769, 5.346], [-1.536, 4.438, 5.347], [-3.072, 1.78, 5.344], [-9.233, 1.775, 7.214], [-10.77, 4.442, 7.22], [-4.623, 4.444, 7.232], [-6.156, 1.763, 7.232], [-3.07, 1.783, 7.23], [-1.533, 4.44, 7.236], [-7.688, 4.44, 7.238], [-12.308, 1.786, 7.247], [-4.62, 2.662, 7.843], [-3.076, 5.33, 7.842], [-7.698, 2.654, 7.85], [-10.757, 2.672, 7.866], [-12.298, 5.334, 7.865], [-9.235, 5.331, 7.852], [-1.539, 2.671, 7.893], [-6.156, 5.323, 7.902], [-4.624, 2.659, 9.716], [-3.076, 5.332, 9.714], [-7.705, 2.639, 9.728], [-9.242, 5.327, 9.728], [-10.742, 2.679, 9.756], [-12.289, 0.016, 9.754], [-1.542, 2.681, 9.84], [-6.157, 5.312, 9.855], [-6.165, 1.802, 10.393], [-3.127, 1.754, 10.385], [-12.252, 1.79, 10.406], [-1.53, 4.515, 10.402], [-7.746, 4.398, 10.396], [-4.576, 4.411, 10.415], [-9.227, 1.755, 10.429], [-10.756, 4.443, 10.436], [-6.151, 2.456, 12.614], [-8.352, 4.085, 12.633], [-4.037, 4.203, 12.69], [-3.503, 1.497, 12.724], [-1.62, 2.757, 12.716], [-9.152, 1.368, 12.735], [-1.407, 4.998, 12.73], [-11.891, 1.765, 12.744], [-10.96, 4.516, 12.744], [-6.236, 0.059, 13.502], [0.021, 0.266, 15.146], [-8.363, 2.795, 15.07], [-4.139, 0.237, 15.263], [-4.017, 2.896, 15.282], [-8.173, 0.12, 15.32], [-12.222, 2.941, 15.249], [-2.014, 1.478, 16.747], [-1.98, 4.134, 16.507], [-6.211, 1.839, 16.371], [-6.126, 4.44, 16.92], [-10.234, 1.543, 16.584], [-10.269, 4.201, 16.624], [-4.067, 2.943, 18.207], [-4.022, 0.294, 18.091], [-8.215, 2.85, 18.08], [-8.334, 0.185, 18.199], [-12.306, 2.873, 18.19], [-12.215, 0.242, 18.078], [-1.932, 4.531, 19.394], [-2.086, 1.893, 19.949], [-6.226, 3.919, 19.81], [-6.198, 1.294, 19.352], [-10.269, 4.186, 19.677], [-10.326, 1.518, 19.671], [-4.15, 0.11, 20.856], [-4.435, 2.621, 21.318], [-8.245, 0.23, 21.227], [-8.338, 2.836, 21.03], [-12.33, 0.286, 21.239], [-12.165, 2.971, 21.205]]}}], "notes_on_the_results": {"notes": ["in 2 of its 3 cells the two crystals have mixed, so the interface isn't abrupt: the barrier there is that of the mixed layer found, and not of the contact's own crystal and face, and the interface energy includes the heat of that reaction, as far as this thin cell and short search let it go", "the search could add or remove atoms at the chemical potentials given, as if from a reservoir, and the interface energy includes what that gained; had the two crystals been their only source, with pure elements left over, the same cells would give 0.66 J/m², or less if those elements reacted in turn", "in cell 1 the thin contact has sheared, changed its structure or lost its order, as most atoms in its middle have left its crystal's sites, and the interface energy includes what that gained"]}, "run_times": ["structure search with the learned potential PET-MAD, 3 runs (75 to 241 atoms): 283 to 963 s each on 16 vCPUs (AMD EPYC, Intel Xeon).", "r²SCAN relaxation in our DFT code, 3 runs (75 to 241 atoms): 112 to 603 s each on 16 vCPUs (AMD EPYC, Intel Xeon).", "r²SCAN single point in our DFT code (75 atoms): 123 s on 16 vCPUs (AMD EPYC).", "r²SCAN single point in our DFT code, 2 runs (210 to 241 atoms): 303 to 424 s each on 16 vCPUs (AMD EPYC, Intel Xeon)."]}